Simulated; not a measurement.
{"material": "amorphous Al₃₉Zr₃₉Ga₁₇Ti₅ oxide", "nominal_atomic_percent": {"Al": 14.34, "Ga": 6.25, "O": 63.24, "Ti": 1.84, "Zr": 14.34}, "how_its_cells_were_made": "The learned potential PET-MAD-S 1.6 cooled 6 melts of about 99 atoms (starting temperature 3300 to 4300 K) at 72 to 96 K/ps, with its pressure corrected to DFT's, to 45% of their starting temperature, and then to 300 K in a few ps. VASP, in r²SCAN+rVV10 without spin, then relaxed each glass's atoms and volume at 0 K. Springs kept the hot anions from pairing. So fast a quench leaves more disorder than a real glass has, and the composition may really crystallise or unmix.", "cell": "Number 5 of 6. One cell's values scatter about the glass's.", "atoms_in_the_cell": {"Al": 14, "Ga": 6, "O": 62, "Ti": 2, "Zr": 14}, "structure": {"method": "A learned potential's quench, last relaxed in r²SCAN+rVV10 by our DFT code.", "cubic_cell_side_angstrom": 10.454, "positions_angstrom": {"Al": [[7.81, 8.2, 10.02], [5.91, 6.68, 3.28], [2.95, 9.25, 9.69], [5.03, 7.66, 8.14], [7.58, 2.71, 5.65], [0.29, 3.98, 0.62], [2.81, 2.46, 0.61], [5.08, 7.18, 0.62], [0.13, 9.48, 8.83], [2.58, 1.31, 8.25], [0.84, 8.58, 1.85], [4.69, 8.88, 5.27], [7.69, 5.28, 4.6], [9.73, 3.05, 3.38]], "Ga": [[7.0, 2.49, 2.82], [8.54, 1.47, 8.18], [2.14, 7.22, 7.19], [7.56, 2.91, 10.34], [0.41, 6.9, 10.08], [7.02, 9.36, 7.24]], "O": [[0.07, 1.56, 3.98], [9.39, 9.12, 10.08], [7.42, 4.56, 6.26], [4.37, 8.78, 0.34], [5.86, 2.53, 6.23], [1.66, 10.36, 8.93], [8.05, 9.12, 5.72], [8.37, 9.32, 2.71], [2.59, 2.72, 9.35], [3.87, 1.41, 7.03], [6.47, 0.77, 2.16], [6.86, 7.12, 0.7], [0.52, 8.02, 3.65], [3.13, 8.1, 5.47], [5.28, 9.0, 6.86], [3.29, 8.16, 8.31], [3.34, 0.95, 1.27], [7.54, 6.14, 3.0], [8.48, 6.82, 7.29], [5.78, 8.2, 4.06], [1.05, 6.45, 5.82], [8.9, 6.59, 9.8], [3.68, 3.96, 0.97], [8.76, 1.5, 10.0], [5.13, 6.39, 6.98], [1.62, 8.31, 0.19], [7.51, 3.25, 8.48], [9.68, 0.03, 7.7], [2.31, 9.36, 2.76], [7.49, 1.31, 4.55], [10.36, 4.51, 7.6], [4.95, 0.03, 4.58], [6.71, 8.17, 8.64], [0.52, 7.79, 8.18], [9.19, 4.19, 10.25], [10.32, 6.95, 1.55], [4.71, 6.29, 2.09], [2.55, 5.43, 7.69], [5.69, 5.35, 4.42], [4.79, 3.75, 8.28], [1.15, 2.57, 1.23], [0.35, 4.06, 4.61], [7.05, 9.72, 0.23], [6.88, 0.66, 7.82], [3.46, 3.92, 5.5], [7.05, 3.96, 1.34], [1.33, 5.22, 10.27], [8.76, 2.06, 2.14], [5.33, 2.88, 3.58], [5.88, 1.96, 10.04], [2.86, 2.56, 3.37], [9.17, 6.24, 4.77], [0.24, 10.27, 1.68], [2.21, 0.44, 4.78], [4.11, 0.39, 9.19], [9.99, 4.5, 2.23], [1.42, 2.13, 6.94], [0.54, 9.35, 5.86], [2.35, 5.53, 3.3], [8.13, 3.62, 4.09], [4.64, 6.35, 9.61], [9.05, 2.18, 6.49]], "Ti": [[5.38, 1.86, 8.13], [1.86, 9.01, 4.55]], "Zr": [[4.09, 1.82, 4.95], [0.19, 0.93, 5.93], [9.63, 7.67, 6.06], [5.29, 0.24, 0.53], [0.47, 5.95, 3.54], [8.3, 5.66, 1.2], [1.72, 0.94, 2.71], [3.93, 4.38, 2.99], [5.2, 4.61, 6.39], [3.39, 4.76, 9.41], [8.63, 5.01, 8.16], [7.07, 9.96, 3.96], [8.72, 0.18, 1.2], [1.4, 4.26, 6.3]]}}, "density": {"method": "The volume that VASP's r²SCAN+rVV10 gave after the learned potential's quench.", "known_error": "It was 4% from the measured density (root mean square) in 45 oxide glasses and dense films.", "g_per_cm3": 4.59}, "thermal_conductivity": {"method": "Calculated by the harmonic theory of Allen and Feldman, in r²SCAN+rVV10 without spin, by our plane-wave PAW DFT code. That relaxed the cell's atoms again at its volume, to 0.003 eV/Å, and found its force constants by perturbation theory, at 500 eV and Γ. They were interpolated to 4×4×4 wavevectors, with the long-ranged forces of the Born charges. A mode's diffusivity sums its couplings to the others by the heat flux, and we gave that sum's delta function a Gaussian's standard deviation of 1.3 meV, which is four spacings of the lower half of the modes. The modes have Bose–Einstein statistics, and the structure is frozen at every temperature. Anharmonicity, the long free paths of sound waves, any electrons' heat and a film's interfaces are left out.", "known_error": "It usually reads low, and it failed its check on films. For about 55 bulk oxide glasses at room temperature, it gave a median 0.8 of the measured value, and 0.65 to 1.1 for eight in ten. About a quarter of those were measured as diffusivities, which we multiplied by our own heat capacities. For 19 oxide and nitride films the median was 0.8 too, but that range was 0.5 to 1.6, and it predicted the changes between one laboratory's films no better than assuming none. In–Zn and In–Ga–Zn oxides read 0.45 to 0.75, and no oxide of Hf or Zr could be checked. Other temperatures are nearly unchecked, and the cold values can be much lower still, as Si₃N₄'s was at 100 K.", "at_300_k_w_per_m_k": 1.11, "along_x_y_and_z_at_300_k_w_per_m_k": [1.08, 1.1, 1.16], "by_temperature_w_per_m_k": {"100 K": 0.495, "150 K": 0.726, "200 K": 0.897, "250 K": 1.02, "300 K": 1.11, "400 K": 1.23, "500 K": 1.29, "600 K": 1.33}}, "dielectric_response": {"method": "Perturbation theory in r²SCAN+rVV10 by our DFT code, on a shifted 2×2×2 mesh, with the ions' part from the harmonic modes at Γ. One soft mode can dominate that part in a cell.", "known_error": "These weren't themselves checked against measurements. In 356 oxide cells both constants were a median 2% above those of a method in VASP, whose static constant erred by about 25% against measured oxides. That one was 1.6 to 1.8 times too high for five of nine films with much La or Zr, and only 0.4 to 0.6 of the four highest measured constants, those of Nb₂O₅, SrTa₂O₆, LaLuO₃ and a bismuth borate.", "electronic_dielectric_constant": 3.91, "static_dielectric_constant": 16.2, "mean_born_charges_e": {"Al": 3.0, "Ga": 3.1, "O": -2.23, "Ti": 4.43, "Zr": 4.94}}, "run_times": ["r²SCAN+rVV10 relaxation, perturbation theory with a field and Allen–Feldman sums in our DFT code (98 atoms): 586 s on 16 vCPUs (AMD EPYC)."]}